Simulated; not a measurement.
{"formula": "FeOF", "space_group": "P2_1", "property": "orbital make-up of the electronic states", "method": {"name": "r²SCAN+U (U = 2.5 eV on Fe), with Löwdin's projections of the states", "program": "our DFT code", "known_error": "In our tests on eleven compounds of Cr to Ni, VASP's U, which acts on other orbitals than our DFT code's, gave the d states 1 to 9 points more of the valence edge, in one made the lowest empty state another band's, and moved the d states' centre up by up to 0.4 eV and the anion's p down by up to 0.6 in the five where those were compared, while another choice of orbitals often changes a share by 10 to 60% of itself."}, "notes": ["Our DFT code projects the states on free atoms' orbitals, made orthogonal by Löwdin's method, and our own script averages over energy, so counts and shares are approximate.", "A shell's centre is the mean energy of the middle 80% of its filled states, over all its element's atoms, and its marks are the means around their 10% and 90% points. Its count includes its share of the bonds, so a formally empty shell has one too.", "What a shell has below the lowest energy that is counted, as in the 2s bands of N, O and F, is left out, so its count can be short.", "Energies are from the valence-band top, and states are counted down to −12 eV. A shell may have gaps between its marks, so its centre is a mean and needn't be a level. Weight in a distant band can pull a mark far out, and the centre too.", "The U lowers the filled states of the shell that it acts on and raises the empty ones, so these figures depend on its size.", "The shares of the highest filled and the lowest empty state are means over any states that are degenerate with them. Those within 0.3 eV can differ, since a flatter band nearby can outweigh that state.", "The rest of the states lies in shells that aren't named, such as most elements' outer s, or in no orbital, as between the atoms. Most metals' empty p shells aren't projected on, so their neighbours' counts and shares take in part of that weight.", "The remaining notes are on the crystal's structure and ground state.", "In our tests on oxides, the gap in r²SCAN with a U missed measured ones by 0.5 eV on average, and was about as often too wide as too narrow.", "r²SCAN+U can choose the wrong magnetic order, or give one to a crystal that really has none."], "caution": "The crystal's structure or ground state is in some doubt; see the notes after the results.", "structure": {"cell": {"a": 4.685, "b": 4.719, "c": 9.019, "beta": 90.09}, "sites": [["Fe", "2a", 0.1995, 0, 0.0842], ["Fe", "2a", 0.2167, 0.0172, 0.7492], ["Fe", "2a", 0.2908, 0.9443, 0.4166], ["O", "2a", 0.055, 0.8064, 0.914], ["O", "2a", 0.0626, 0.7991, 0.2533], ["O", "2a", 0.4363, 0.1589, 0.5831], ["F", "2a", 0.042, 0.7768, 0.5828], ["F", "2a", 0.4466, 0.1992, 0.9184], ["F", "2a", 0.4606, 0.1816, 0.2485]], "relaxed_in": "r²SCAN+U (U = 2.5 eV on Fe)", "starting_structure": "a calculated one from the Materials Project"}, "values": {"filled_shells": {"Fe 3d": {"electrons_per_atom": 5.6, "centre_eV": -5.6, "lower_mark_eV": -7.2, "upper_mark_eV": -1.7}, "O 2p": {"electrons_per_atom": 5.2, "centre_eV": -2.43, "lower_mark_eV": -6.0, "upper_mark_eV": -0.5}, "F 2p": {"electrons_per_atom": 5.7, "centre_eV": -4.34, "lower_mark_eV": -6.5, "upper_mark_eV": -2.5}}, "shares_within_0.3_eV_of_the_valence_band_top_percent": {"O 2p": 65, "Fe 3d": 25, "F 2p": 6, "the rest": 3}, "shares_within_0.3_eV_of_the_conduction_band_bottom_percent": {"Fe 3d": 92, "O 2p": 5, "F 2p": 2, "the rest": 1}, "shares_of_the_highest_filled_state_percent": {"O 2p": 62, "Fe 3d": 27, "F 2p": 9, "the rest": 3}, "shares_of_the_lowest_empty_state_percent": {"Fe 3d": 93, "O 2p": 3, "F 2p": 1, "the rest": 3}}, "ground_state": {"method": "r²SCAN+U", "program": "our DFT code", "energy_above_hull_meV_per_atom": 19, "magnetic_order": "antiferromagnetic"}, "notes_on_the_results": {"notes": ["The remaining notes are on the crystal's structure and ground state.", "Another structure of this formula, one from the Materials Project in space group P4_2/m, lies 17 meV per atom below the crystal."]}, "run_times": {"this_property": ["Our DFT code, r²SCAN+U single point with density of states (18 atoms, 108 k-points, 864-point k-mesh for the density of states, spin-polarised): 5.6 min on 16 vCPUs (Intel Xeon)."]}}